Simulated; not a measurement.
{"formula": "MgS", "space_group": "Fm-3m", "property": "the elastic constants, and the bulk, shear and Young's moduli", "method": {"name": "small strains, starting from the crystal as relaxed in BLYP", "program": "our DFT code", "run_in": "BLYP", "as_run": ["Our DFT code strained the relaxed crystal, in BLYP."], "in_general": "The cell is strained slightly along each independent direction, its atoms are relaxed, and the elastic constants are read from the stresses, in the ground state's own method and magnetic order. The moduli are Hill's means for a dense polycrystal at 0 K. They say how a perfect crystal gives at first, and nothing of when it yields or breaks. Our DFT code, VASP or ABINIT gives the forces and stresses, and our own scripts fit the constants to them. Outside our DFT code they also relax the atoms, and they correct VASP's stress for its cutoff."}, "notes": ["Our DFT code strained the relaxed crystal, in BLYP."], "values": {"bulk_modulus_in_GPa": 68, "shear_modulus_in_GPa": 47, "Young's_modulus_in_GPa": 116}, "structure": {"cell": {"a": 5.29}, "sites": [["Mg", "4a", 0, 0, 0], ["S", "4b", 0.5, 0.5, 0.5]], "relaxed_in": "BLYP", "starting_structure": "a measured one from the Crystallography Open Database"}, "notes_on_the_results": {"notes": ["Elastic constants in GPa (atoms relaxed under strains of about 1%): C₁₁ = 119, C₁₂ = 43.2, C₄₄ = 55.3.", "A polycrystal, by Hill's mean: bulk modulus 68.5 GPa, shear modulus 47.5 GPa, Young's modulus 116 GPa, Poisson's ratio 0.22."]}, "run_times": {"this_calculation": ["Our DFT code, BLYP relaxation in a fixed cell for the elastic constants, 2 runs (2 atoms, 8×8×8 k-mesh, 1 step): 1 to 3 s each on 4 vCPUs."]}}